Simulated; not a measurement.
{"formula": "K4Cm2(CO3)3F4", "space_group": "C2", "property": "band gap", "method": {"name": "HSE06, without phonons or spin–orbit coupling, but for the values that name the coupling", "program": "dft", "known_error": "We have no test on such magnets, and in our tests on four magnetic dioxides of actinides HSE06 missed the measured gap by 0.3 eV on average."}, "notes": ["That is with the moments along c, and is only an estimate, since a magnet's band edges may be other states in the two methods.", "Coordinates of k are in the reciprocal axes of the conventional cell.", "The remaining notes are on the crystal's structure and ground state.", "Nearly all the compounds of Cm from which the hull is built are copies of like elements' compounds, so a missing competing phase is likelier than usual.", "r²SCAN can choose the wrong magnetic order, or give one to a crystal that really has none."], "structure": {"cell": {"a": 10.482, "b": 9.08, "c": 7.035, "beta": 102.3}, "sites": [["K", "2a", 0, 0, 0], ["K", "2b", 0, 0.1555, 0.5], ["K", "4c", 0.1841, 0.6871, 0.8843], ["Cm", "4c", 0.1455, 0.4965, 0.3547], ["C", "2a", 0, 0.351, 0], ["C", "4c", 0.155, 0.822, 0.3721], ["O", "2a", 0, 0.4928, 0], ["O", "4c", 0.0703, 0.2817, 0.1447], ["O", "4c", 0.0795, 0.7469, 0.2381], ["O", "4c", 0.1523, 0.9617, 0.3778], ["O", "4c", 0.2373, 0.7503, 0.5045], ["F", "4c", 0.0844, 0.4726, 0.6544], ["F", "4c", 0.1951, 0.0115, 0.82]], "relaxed_in": "r²SCAN", "starting_structure": "a guess, made by putting other elements into another crystal's structure, with its cell estimated from like compounds, by learned potentials and a fit to DFT's volumes"}, "values": {"band_gap_eV": 6.14, "gap_type": "direct", "valence_top_at": "Γ", "conduction_bottom_at": "Γ", "least_direct_gap_eV": 6.14, "band_gap_with_spin_orbit_eV": 5.55}, "ground_state": {"method": "r²SCAN", "program": "dft", "energy_above_hull_meV_per_atom": 0, "band_gap_eV": 4.35, "band_gap_with_spin_orbit_eV": 3.76, "magnetic_order": "antiferromagnetic"}, "notes_on_the_results": {"notes": ["The valence bands are as high at the zone-boundary point k = (1, 0, −0.5), to within 0.01 eV.", "The gap with spin–orbit coupling is HSE06's, less the 0.59 eV that the coupling takes from the gap in r²SCAN on this structure."]}, "run_times": {"this_property": ["HSE06 single point with band energies (22 atoms, 18 k-points, bands at 7 k-points, spin-polarised): 8.3 min on 16 vCPUs (Intel Xeon)."]}}